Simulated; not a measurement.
{"formula": "SrCuAgSb2", "space_group": "I-4m2", "property": "orbital make-up of the electronic states", "method": {"name": "r²SCAN+rVV10, with Löwdin's projections of the states", "program": "our DFT code", "known_error": "In our tests on 61 crystals, our DFT code and VASP agreed within 0.05 eV on a centre and 1 point on a share nine times in ten, but another choice of orbitals often changes a share by 10 to 60% of itself, and typically moves a centre by 0.1 eV, or by 0.3 for an early metal's d and 0.7 for a metal's p."}, "notes": ["Our DFT code projects the states on free atoms' orbitals, made orthogonal by Löwdin's method, and our own script averages over energy, so counts and shares are approximate.", "A shell's centre is the mean energy of the middle 80% of its filled states, over all its element's atoms, and its marks are the means around their 10% and 90% points. Its count includes its share of the bonds, so a formally empty shell has one too.", "Energies are from the Fermi level, and states are counted down to −12 eV, or −17 for Sb 5s and Sb 5p. A shell may have gaps between its marks, so its centre is a mean and needn't be a level. Weight in a distant band can pull a mark far out, and the centre too.", "Densities of states are of both spins, and are converged to about 5%, except beside narrow peaks and in dips. Those at the Fermi level are averaged over about 0.1 eV, so beside a steep edge they take in its tail.", "The rest of the states lies in shells that aren't named, such as most elements' outer s, or in no orbital, as between the atoms. Most metals' empty p shells aren't projected on, so their neighbours' counts and shares take in part of that weight.", "The empty d shell of Sr is projected on for the shares, and not for the counts.", "The d shell of Sr is wide enough to take in part of the neighbours' states, so its weight at the Fermi level can be too high.", "These states are calculated without spin–orbit coupling, which would split Sb 5p."], "values": {"filled_shells": {"Cu 3d": {"electrons_per_atom": 9.8, "centre_eV": -3.14, "lower_mark_eV": -3.8, "upper_mark_eV": -2.2}, "Ag 4d": {"electrons_per_atom": 9.8, "centre_eV": -5.65, "lower_mark_eV": -6.2, "upper_mark_eV": -4.1}, "Sb 5s": {"electrons_per_atom": 1.7, "centre_eV": -10.01, "lower_mark_eV": -11.3, "upper_mark_eV": -4.4}, "Sb 5p": {"electrons_per_atom": 4.2, "centre_eV": -3.42, "lower_mark_eV": -6.1, "upper_mark_eV": -0.9}}, "states_at_the_fermi_level_per_eV_per_atom": 0.38, "mean_states_per_eV_per_atom_in_ranges_from_the_fermi_level": {"−1.5 to 0 eV": 0.29, "−0.3 to 0 eV": 0.3, "0 to 0.3 eV": 0.41, "0 to 1.5 eV": 0.29}, "shares_at_the_fermi_level_percent": {"Sb 5p": 55, "Sr 4d": 18, "Sb 5s": 7, "Cu 3d": 5, "Ag 4d": 3, "the rest": 12}, "states_at_the_fermi_level_per_eV_per_atom_of_its_element": {"Sr 4d": 0.34, "Cu 3d": 0.095, "Ag 4d": 0.064, "Sb 5s": 0.069, "Sb 5p": 0.52}}, "structure": {"cell": {"a": 4.559, "c": 11.8}, "sites": [["Sr", "2a", 0, 0, 0], ["Cu", "2c", 0, 0.5, 0.25], ["Ag", "2d", 0, 0.5, 0.75], ["Sb", "4e", 0, 0, 0.3751]], "relaxed_in": "r²SCAN+rVV10", "starting_structure": "a calculated one from the Alexandria database"}, "ground_state": {"method": "r²SCAN+rVV10", "program": "our DFT code", "energy_above_hull_meV_per_atom": 103, "magnetic_order": "none"}, "notes_on_the_results": {"notes": ["Within 1.5 eV of the Fermi level the density of states, per eV and atom and averaged over about 0.1 eV, is highest (0.50) at the lower end of that range. Within 1.5 eV of the Fermi level it is lowest (0.19) at +1.15 eV."]}, "run_times": {"this_property": ["Our DFT code, r²SCAN+rVV10 single point with density of states, 2 runs (5 atoms, 8×8×8 k-mesh, 16×16×16 k-mesh for the density of states): 26 to 30 s each on 16 vCPUs (AMD EPYC).", "Of these, the runs added for the analysis of the shells (methods run: r²SCAN+rVV10) used 8.0 vCPU-minutes.", "Of these, the runs added for the analysis of the Fermi level (methods run: r²SCAN+rVV10) used 6.9 vCPU-minutes.", "A calculation may also rest on runs that weren't added for it."]}}